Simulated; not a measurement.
{"formula": "Gd3YAl4O12", "space_group": "Pm", "property": "electric field gradients and quadrupole couplings", "method": {"name": "r²SCAN", "program": "dft", "known_error": "In our tests on 74 crystals, none a known magnet or with a U, 83 quadrupole couplings lay typically 10% from the measured ones, but small ones can be far off, and in four salts with nearly degenerate d orbitals Fe's Mössbauer splittings were mostly 1.6 to 3 times too large."}, "notes": ["The gradients are for atoms at rest. Vzz is the tensor's principal value of largest size. A coupling is the size of eQVzz/h, for the isotope's tabulated quadrupole moment Q (Stone, IAEA, INDC(NDS)-0833, 2021). A site's number counts its element's sites in the structure's order.", "Spin–orbit coupling is left out, which can move the gradients at and beside Gd. In our tests it moved some heavy elements' by next to nothing, and Bi's in Bi₂Se₃ by over half.", "The gradient at Gd1, Gd2 and Gd3 is less sure than the known error says: in our tests on three metals, Gd's was 0.4 to 1.6 times the measured one.", "The gradients are those of the magnetic state, whose order, uneven filling of the orbitals or slight distortion can give a site a gradient or an asymmetry that the structure's symmetry forbids. Where it makes a site's atoms differ, the largest is given. An NQR line leaves out the hyperfine field of that order, which would split it.", "The remaining notes are on the crystal's structure and ground state.", "The gap in r²SCAN is typically 20 to 30% too narrow, by our tests.", "r²SCAN can choose the wrong magnetic order, or give one to a crystal that really has none."], "caution": "Some of these results are doubtful; see the notes after them.", "structure": {"cell": {"a": 5.231, "b": 7.429, "c": 5.313, "beta": 90.11}, "sites": [["Gd", "1a", 0, 0, 0], ["Gd", "1a", 0.4805, 0, 0.4984], ["Gd", "1b", 0.5, 0.5, 0.5834], ["Y", "1b", 0.9805, 0.5, 0.0882], ["Al", "2c", 0.4904, 0.251, 0.041], ["Al", "2c", 0.991, 0.2508, 0.5419], ["O", "1a", 0.5653, 0, 0.0556], ["O", "1a", 0.9153, 0, 0.558], ["O", "1b", 0.0658, 0.5, 0.5207], ["O", "1b", 0.4092, 0.5, 0.0256], ["O", "2c", 0.2039, 0.2107, 0.254], ["O", "2c", 0.2785, 0.2105, 0.7532], ["O", "2c", 0.7052, 0.2907, 0.3271], ["O", "2c", 0.7798, 0.2932, 0.8306]], "relaxed_in": "r²SCAN", "starting_structure": "a guess, made by putting other elements into another crystal's structure, and relaxing or resizing it with learned potentials"}, "values": {"sites": {"Gd1": {"Vzz_1e21_V_per_m2": -13.8, "asymmetry": 0.48, "isotope": "155Gd", "quadrupole_coupling_size_MHz": 425, "highest_NQR_line_MHz": 220}, "Gd2": {"Vzz_1e21_V_per_m2": -13.3, "asymmetry": 0.44, "isotope": "155Gd", "quadrupole_coupling_size_MHz": 408, "highest_NQR_line_MHz": 210}, "Gd3": {"Vzz_1e21_V_per_m2": -13.2, "asymmetry": 0.41, "isotope": "155Gd", "quadrupole_coupling_size_MHz": 404, "highest_NQR_line_MHz": 208}, "Y": {"Vzz_1e21_V_per_m2": -6.75, "asymmetry": 0.3}, "Al1": {"Vzz_1e21_V_per_m2": 0.145, "asymmetry": 0.63, "Vzz_axis": "at 79° to its shortest bond (to O)", "isotope": "27Al", "quadrupole_coupling_size_MHz": 0.514, "highest_NQR_line_MHz": 0.145}, "Al2": {"Vzz_1e21_V_per_m2": 0.27, "asymmetry": 0.79, "Vzz_axis": "towards a neighbouring O", "isotope": "27Al", "quadrupole_coupling_size_MHz": 0.974, "highest_NQR_line_MHz": 0.267}, "O1": {"Vzz_1e21_V_per_m2": 2.66, "asymmetry": 0.55, "isotope": "17O", "quadrupole_coupling_size_MHz": 1.65, "highest_NQR_line_MHz": 0.47}, "O2": {"Vzz_1e21_V_per_m2": 2.72, "asymmetry": 0.45, "isotope": "17O", "quadrupole_coupling_size_MHz": 1.68, "highest_NQR_line_MHz": 0.487}, "O3": {"Vzz_1e21_V_per_m2": 2.64, "asymmetry": 0.53, "isotope": "17O", "quadrupole_coupling_size_MHz": 1.63, "highest_NQR_line_MHz": 0.467}, "O4": {"Vzz_1e21_V_per_m2": 2.46, "asymmetry": 0.49, "isotope": "17O", "quadrupole_coupling_size_MHz": 1.52, "highest_NQR_line_MHz": 0.438}, "O5": {"Vzz_1e21_V_per_m2": -2.5, "asymmetry": 0.96, "isotope": "17O", "quadrupole_coupling_size_MHz": 1.55, "highest_NQR_line_MHz": 0.412}, "O6": {"Vzz_1e21_V_per_m2": -2.54, "asymmetry": 0.98, "isotope": "17O", "quadrupole_coupling_size_MHz": 1.57, "highest_NQR_line_MHz": 0.418}, "O7": {"Vzz_1e21_V_per_m2": -2.52, "asymmetry": 0.97, "isotope": "17O", "quadrupole_coupling_size_MHz": 1.56, "highest_NQR_line_MHz": 0.414}, "O8": {"Vzz_1e21_V_per_m2": 2.48, "asymmetry": 0.78, "isotope": "17O", "quadrupole_coupling_size_MHz": 1.54, "highest_NQR_line_MHz": 0.421}}}, "ground_state": {"method": "r²SCAN", "program": "dft", "energy_above_hull_meV_per_atom": 2, "magnetic_order": "ferrimagnetic", "kind_of_order_is_decided_in_this_method": false}, "notes_on_the_results": {"notes": ["By Löwdin's projections, Al1's p orbital along the axis of Vzz holds 0.45 electrons, and the two across it 0.45 each on average; Al2's p orbital along the axis of Vzz holds 0.45 electrons, and the two across it 0.45 each on average. These counts move charge from anions to cations, so they compare only between sites with like neighbours, and to about 0.03 electron. In our tests an imbalance of under 0.2 electron followed the gradient poorly.", "Where the asymmetry is near 1, Vzz's sign and axis say little.", "The remaining notes are on the crystal's structure and ground state.", "The magnetic order is undecided, since the lowest states are too close to rank with confidence."]}, "run_times": {"this_property": ["r²SCAN single point with electric field gradients (20 atoms, 192 k-points, spin-polarised): 2.0 min on 16 vCPUs (Intel Xeon).", "r²SCAN single point (20 atoms, 192 k-points, spin-polarised): 2.2 min on 16 vCPUs (Intel Xeon).", "Together these used 68 vCPU-minutes."]}}